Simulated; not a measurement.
{"formula": "Y5Mg4Ru", "space_group": "P4/mmm", "property": "a calculation that gave no result", "of": {"calculation": "magnetocrystalline anisotropy", "settings": {"functional": "r2SCAN", "self-consistent": false}}, "method": {"name": "magnetocrystalline anisotropy, for the crystal as relaxed in r²SCAN", "program": "dft"}, "caution": "The crystal's structure or ground state is in some doubt; see the notes after the results.", "structure": {"cell": {"a": 3.584, "c": 20.176}, "sites": [["Y", "1a", 0, 0, 0], ["Y", "2g", 0, 0, 0.2071], ["Y", "2g", 0, 0, 0.4209], ["Mg", "2h", 0.5, 0.5, 0.1035], ["Mg", "2h", 0.5, 0.5, 0.3109], ["Ru", "1d", 0.5, 0.5, 0.5]], "relaxed_in": "r²SCAN", "starting_structure": "a calculated one from the Alexandria database"}, "ground_state": {"method": "r²SCAN", "program": "dft", "energy_above_hull_meV_per_atom": 22, "magnetic_order": "ferromagnetic", "kind_of_order_is_decided_in_this_method": false}, "notes_on_the_results": {"notes": ["The anisotropy is not settled, since the spins' response to spin–orbit coupling could not be solved.", "The remaining notes are on the crystal's structure and ground state.", "The magnetic order is undecided, since the lowest states are too close to rank with confidence. DFT often gives a metal weak moments that the real one lacks, so this one's may not be real."]}, "run_times": {"this_calculation": ["r²SCAN single point with force-theorem magnetic anisotropy, stopped by an error (10 atoms, 162 k-points, spin-polarised): 37 s on 16 vCPUs (AMD EPYC)."]}}